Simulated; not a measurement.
{"step": "MoH2Cp2* + H* → MoHCp2* + H2*", "abbreviations": {"Cp": "cyclopentadienyl, C5H5"}, "face": "Mo₃Si(110)", "about": "Part of a network of reactions for the thermal atomic layer deposition of Mo3Si on itself. The slab was cut from the crystal at rev-vdW-DF2's lattice (a = 4.891 Å), and is 6.7 Å thick, with its lowest 44% of atoms held and Si outermost. In rev-vdW-DF2 it had the lowest surface energy of 15 endings of 5 low-index faces that aren't polar, each in its smallest cell, at chemical potentials midway between those of the film's equilibria with its two neighbouring solids. In rev-vdW-DF2's tests of this slab with Cl, CO and an adatom, a finer k-mesh than the energies' moved an energy of adsorption by up to 0.008 eV (0.5%), a wider cell (where the site was the same) by 0.005 eV (0.3%), and more held layers by 0.05 eV (3.1%), where the percentages are of those energies' mean size.", "method": "Plane-wave PAW DFT in our DFT code. rev-vdW-DF2 made the structures and vibrations, from starts that learned potentials proposed, and r²SCAN+rVV10, optB88-vdW and RPBE are single points on those structures. optB88-vdW is close kin to rev-vdW-DF2, so their agreement shows little, and RPBE has no dispersion, so it binds large fragments too weakly. A star marks what is adsorbed. Each fragment is alone in its cell on a clean face, where a film that grows is crowded and rough. Energies are electronic, with no zero-point energy unless they say so. The slab is Mo72Si36, with its lowest 48 atoms held, in a cell of 2.03 nm² by 25 Å, with a dipole correction. Its k-mesh is 2×2 shifted for structures and 2×2 shifted for energies, which are extrapolated from a Gaussian smearing of 0.2 eV. Each energy had a search for lower electronic states. rev-vdW-DF2's also tested for a magnet, and the other methods have spin only where it found one. Wavenumbers are with the slab held still, so by the reduced mass the stretch of a bond to one of its atoms is too low, by up to about half where that atom is much the lighter. Reactants and products are each at their lowest found, and apart, from runs that aren't among those timed here. For a metal complex that any cycle doses, a whole silane, H2, O2, O3 and N2O, that is only among the forms in which it lands from the gas. Atoms count as bonded within 1.22 times the sum of their covalent radii plus 0.1 Å, and hollows of different stacking aren't told apart.", "search": "The learned potential PET-MAD began 18 scans and 40 guesses with the bonds half made, and refined the lowest, which it also tried at 24 other places. Another learned potential climbed from 32 copies of the lowest tops. DFT tried 1 of the lowest paths, and a lower one may exist. Moves between sites and conformers are taken to be faster than the step. One calculator jumped between all these structures, which is the likely cause of any warning on its trajectory's energy.", "known_errors": ["Against 15 barriers of small molecules on Ru, Rh, Ir and NiAl, derived from measurements (three are those of functionals that match molecular beams, one of them RPBE), the mean absolute error was 0.41 eV (46% of the mean size) in rev-vdW-DF2, 0.50 (55%) in r²SCAN+rVV10, 0.35 (39%) in optB88-vdW and 0.16 (18%) in RPBE. On average rev-vdW-DF2 put the 7 from the gas 0.56 eV (77%) too low, the 5 splittings on the surface 0.29 eV (31%) too low and the 3 recombinations 0.28 eV (22%) too high. In rev-vdW-DF2, 29 differences between them of over 0.2 eV (0.87 on average) were 58% off, and 86% had the right sign. So rev-vdW-DF2 missed our pass mark (0.2 eV and 25%, with differences under 50% off and 85% right in sign). RPBE met it. Trends between faces are barely tested. No measured case had a halogen, a precursor or a large ligand, or was on Mo or a silicide.", "In all 26 whole reactions that were checked against tabulated enthalpies (of metal halides, carbonyls and RuO₄), all four methods put the way from the gaseous precursor to the film too far uphill, by a mean 1.6 to 1.9 eV a molecule (47% to 57% of the mean size). Their spread doesn't show this error, and how it's shared among the steps is unknown.", "A random 162 steps were searched again on PET-MAD alone, about three times as hard and from another seed. In rev-vdW-DF2 its top was over 0.1 eV lower (about 14% of a typical barrier) in 24, and that much higher in 11. Only 10 of the lower ones were converged saddles that lead to the products, and those were at most 0.5 eV lower.", "As a test of the program alone, VASP made r²SCAN+rVV10 single points on the same structures for 1099 steps of smaller fragments without spin. Its barriers differed from our DFT code's by a mean 0.004 eV (0.6% of their mean size), and by at most 0.03."], "outcome": "The top is a saddle that was converged on DFT's forces, with a negative curvature along its mode. DFT relaxations from its two sides gave the structures before and after it. Those could stop at 0.05 eV/Å, so either may be a shelf and no true minimum.", "top_above_the_reactants_eV": {"rev-vdW-DF2": 0.24, "r²SCAN+rVV10": 0.27, "optB88-vdW": 0.22, "RPBE": 0.2, "range": "0.07 eV, 30% of their mean size (0.05 eV without RPBE)"}, "reaction_energy_eV": {"rev-vdW-DF2": -0.3, "r²SCAN+rVV10": -0.38, "optB88-vdW": -0.31, "RPBE": -0.35, "range": "0.08 eV, 24% of their mean size (0.08 eV without RPBE)", "signs": "agree"}, "rates": {"about": "By transition-state theory, at kT/h over the highest in free energy of the top and the two sides, with no tunnelling, diffusion or count of equivalent paths. Where two fragments meet, a constant is per site, and is to be multiplied by both coverages. The adsorbate's atoms vibrate harmonically on a rigid slab, with imaginary modes and those under 50 cm⁻¹ raised to that, which understates the entropy of what is loosely bound.", "°C": [200, 300, 400], "forward": {"rev-vdW-DF2_zero_point_change_to_the_top_eV": -0.07, "rev-vdW-DF2_prefactor_over_the_top_at_300_°C_per_s": "1.4e+13", "log10_rate_constant_per_s": {"rev-vdW-DF2": [11.3, 11.7, 12.0], "r²SCAN+rVV10": [11.0, 11.4, 11.8], "optB88-vdW": [11.5, 11.9, 12.1], "RPBE": [11.7, 12.0, 12.3], "range": [0.7, 0.6, 0.5], "range_without_RPBE": [0.5, 0.5, 0.3]}}, "backward": {"rev-vdW-DF2_zero_point_change_to_the_top_eV": -0.16, "rev-vdW-DF2_prefactor_over_the_top_at_300_°C_per_s": "5.2e+12", "log10_rate_constant_per_s": {"rev-vdW-DF2": [8.7, 9.4, 10.0], "r²SCAN+rVV10": [7.4, 8.4, 9.1], "optB88-vdW": [8.8, 9.5, 10.0], "RPBE": [8.5, 9.3, 9.8], "range": [1.4, 1.1, 0.9], "range_without_RPBE": [1.4, 1.1, 0.9]}}}, "in_rev-vdW-DF2": {"apart": {"MoH2Cp2*": "Mo to 1 Mo and 1 Si; C to 1 Mo; H to 1 Mo (×3)", "H*": "H to 3 Mo", "MoHCp2*": "Mo to 1 Mo and 1 Si; H to 1 Mo (×2)", "H2*": "H to 1 Mo (×2)"}, "along_the_path": {"before": {"eV_against_the_top_on_the_structures_mesh": -0.17, "parting_Mo1–H23_Å": 1.89, "forming_H23–H24_Å": 2.06, "bonded": "Mo to 1 Mo and 1 Si; C to 1 Mo; H to 1 Mo (×3); H to 1 Mo and 1 Si"}, "top": {"eV_against_the_top_on_the_structures_mesh": 0.0, "parting_Mo1–H23_Å": 2.02, "forming_H23–H24_Å": 1.26, "bonded": "Mo to 2 Mo and 1 Si; C to 1 Mo; H to 1 Mo (×4)"}, "after": {"eV_against_the_top_on_the_structures_mesh": -0.05, "parting_Mo1–H23_Å": 2.47, "forming_H23–H24_Å": 0.9, "bonded": "Mo to 2 Mo and 1 Si; C to 1 Mo; H to 1 Mo (×4)"}}, "at_the_top": {"bonds_to_the_slab_Å": {"Mo1–Si(s)": [2.43], "Mo1–Mo(s)": [3.1, 3.46], "C6–Mo(s)": [2.51], "H7–Mo(s)": [2.06], "H22–Mo(s)": [1.95], "H23–Mo(s)": [1.91], "H24–Mo(s)": [1.75]}, "own_bonds_Å": {"Mo1–C4": 2.42, "C2–C4": 1.46, "Mo1–C6": 2.2, "C4–C6": 1.45, "Mo1–C8": 2.42, "C6–C8": 1.45, "C2–C10": 1.37, "C8–C10": 1.46, "Mo1–C12": 2.37, "Mo1–C14": 2.32, "C12–C14": 1.43, "Mo1–C16": 2.33, "C14–C16": 1.43, "Mo1–C18": 2.33, "C16–C18": 1.43, "Mo1–C20": 2.37, "C12–C20": 1.42, "C18–C20": 1.43, "Mo1–H22": 1.88, "Mo1–H23": 2.02}, "bader_charge_e": -0.38, "bader_charges_e": {"Mo1": 1.04, "C2": -0.04, "C4": -0.15, "C6": -0.31, "C8": -0.15, "C10": -0.04, "C12": -0.1, "C14": -0.13, "C16": -0.14, "C18": -0.11, "C20": -0.1}, "work_function_eV": {"clean": 4.7, "with_it": 3.96}, "d_band_centre_of_the_bonded_atoms_when_clean_eV": -0.28, "largest_move_of_a_slab_atom_Å": 0.25, "wavenumbers_cm-1": "607i 51 64 79 85 120 147 149 193 213 222 260 281 354 358 371 382 556 574 586 587 628 648 715 727 762 783 801 817 819 823 837 847 856 868 892 910 922 946 974 994 999 1001 1016 1044 1050 1093 1098 1111 1114 1187 1243 1251 1274 1324 1337 1353 1361 1408 1418 1486 1733 2574 3078 3079 3094 3111 3131 3135 3144 3159 3170", "structure_Å": "Mo1 0.00 0.00 2.09; C2 2.23 0.10 4.27; H3 2.47 -0.51 5.13; C4 2.25 -0.36 2.89; H5 2.71 -1.30 2.56; C6 2.05 0.78 2.02; H7 2.79 1.06 1.21; C8 1.45 1.76 2.90; H9 1.20 2.78 2.59; C10 1.75 1.38 4.28; H11 1.53 1.99 5.15; C12 -1.09 0.33 4.17; H13 -0.79 1.12 4.85; C14 -2.04 0.47 3.10; H15 -2.61 1.36 2.86; C16 -2.16 -0.80 2.46; H17 -2.86 -1.05 1.66; C18 -1.25 -1.70 3.09; H19 -1.10 -2.74 2.82; C20 -0.61 -1.00 4.16; H21 0.13 -1.41 4.83; H22 0.55 -1.65 1.38; H23 -0.69 1.79 1.47; H24 -1.18 2.94 1.29; Mo(s) 0.57 -2.25 -0.48; Mo(s) 1.63 0.67 -0.45; Si(s) -1.01 -0.27 -0.10; Mo(s) -1.04 2.31 -0.33"}}, "notes": ["Whatever has over nine atoms other than H is in a wider cell than the rest. Each energy is taken against its own cell's clean slab."], "run_times": ["a search for a fragment's poses with the learned potential PET-MAD (131 atoms): 2,001 s on 16 vCPUs (Intel Xeon).", "a search for a step's saddles with the learned potential PET-MAD (132 atoms): 3,100 s on 16 vCPUs (AMD EPYC).", "rev-vdW-DF2 search for a saddle and its ends in our DFT code, with the learned potential PET-MAD choosing the steps (132 atoms): 965 s on 16 vCPUs (AMD EPYC).", "rev-vdW-DF2 relaxation of a slab in our DFT code (108 atoms): 55 s on 16 vCPUs (AMD EPYC).", "rev-vdW-DF2 single point on a slab in our DFT code, with a search for lower electronic states, 3 runs (108 to 132 atoms): 33 to 1,121 s each on 16 vCPUs (AMD EPYC, Intel Xeon).", "r²SCAN+rVV10 single point on a slab in our DFT code, with a search for lower electronic states, 2 runs (108 to 132 atoms): 122 to 242 s each on 16 vCPUs (AMD EPYC).", "optB88-vdW single point on a slab in our DFT code, with a search for lower electronic states, 2 runs (108 to 132 atoms): 48 to 93 s each on 16 vCPUs (AMD EPYC, Intel Xeon).", "RPBE single point on a slab in our DFT code, with a search for lower electronic states, 2 runs (108 to 132 atoms): 31 to 176 s each on 16 vCPUs (AMD EPYC, Intel Xeon).", "searches for saddles and their ends with a learned potential, and not DFT (132 atoms): 21 s on one shared H100.", "rev-vdW-DF2 force constants of an adsorbate by finite differences in our DFT code, 4 runs (132 atoms): 1,186 to 2,772 s each on 16 vCPUs (AMD EPYC, Intel Xeon)."]}